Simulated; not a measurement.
{"series": "the passivants of one O vacancy (at O149, a vacancy of O) in a stack of amorphous SiO₂ on monolayer MoS₂, by the passivant", "what_changes": "the passivant", "about": "These values are gathered from the members' own records, and the series may have further members that aren't given here. A pair of members is compared in the methods that have both. The methods disagree on it if two put it in opposite orders, each by more than any stated margin, and it's otherwise too close to tell if one is within that margin. Signs are counted likewise. A percentage is null where the mean size is within the margin. Agreement between methods doesn't show that they're right.", "quantities": [{"quantity": "the binding energy against the free atoms or radicals, in eV, with the Fermi level at mid-gap in monolayer MoS₂", "methods_and_checks": ["Plane-wave PAW DFT, with waves that fade out about a cutoff of 510 eV and end at 561, the one k-point (¼, ¼, ¼) and 0.01 eV of Gaussian smearing. The meta-GGA r²SCAN and the screened hybrid HSE06 each relaxed all the atoms, at a fixed lattice. In this stack r²SCAN has rVV10 and HSE06 has D3(BJ), and the others have no dispersion. In the model that corrects for periodic images, the sheet has its bulk crystal's permittivities over one layer's spacing, and a further 0.6 Å of vacuum, with smoothed edges, parts it from the insulator on each side. That width was fitted to the far atoms' potentials in 58 charged states of such stacks with glasses, and in five with h-BN. The learned potential PET-MAD proposed the forms. Each defect is in its lowest held charge, and a group such as OH is whole unless a note says otherwise. A layer's band edges are calculated apart, in the same functional on a k-mesh, and lined up by the potential at its inner atoms. They are the bulk material's, and lack a thin layer's confinement, though a monolayer's are those of the lone sheet. A crystal's have r²SCAN's shift from spin–orbit coupling, which nothing else has, and a glass's lie in the tails of its bands. Against 10 measured activation energies of H₂'s reaction with dangling bonds and of the H's loss, with zero-point terms, HSE06 was 0.35 eV off on average (16% of their size). That missed our marks, but beat predicting no change between like cases. The others' mean misses were: HISS 0.36 eV (17%), r²SCAN 0.39 eV (18%). At the Si and Ge of a channel, its barriers counted from H₂ in the gas were on average 0.33 eV too low (21%), and its energies to free an H atom 0.48 eV too high (18%). Some of the measured barriers count from H₂ dissolved in the oxide, which could move that first error by 0.1 eV (6%) either way. Those are all in Si, SiGe, SiC or SiO₂, and no other material's, passivant's or step's energy was checked. r²SCAN's anharmonic X–H stretches were on average 2.6% from 12 measured ones, some of them on free surfaces. That failed our check, as it did no better between like cases than predicting no change. Against 10 measured levels of dangling bonds at Si and SiC under SiO₂, HSE06 was 0.58 eV off on average (28% of the gap). That failed our check, as it did no better between like cases than predicting no change. On Si its +1/0 levels were on average 0.31 eV too low (28%), and its 0/−1 levels 0.13 eV too high (12%). On SiC those of a C adatom over a second-layer C, which may not be the measured centre, were 2.01 eV too high (62%). Against 46 measured levels of main-group defects in bulk crystals, placed in the middle of such stacks' channels, HSE06 gave a value for 43, and was 0.13 eV off on average (7% of the gap). That missed our marks, but beat predicting no change between like cases. Against 24 measured levels of transition metals placed likewise, HSE06 was 0.18 eV off on average (13% of the gap). That passed our check. Against 9 measured levels in insulators, which are less surely assigned, HSE06 gave a value for 7, and was 0.54 eV off on average (8% of the insulator's calculated gap), mostly too low. That missed our marks, but beat predicting no change between like cases. Against 36 measured valence offsets at insulators, HSE06 was 0.73 eV off on average (36% of their size), mostly too low. That missed our marks, but beat predicting no change between like cases. HSE06's isotropic hyperfine couplings were a median of 22% from 9 measured ones. That missed our marks, but beat predicting no change between like cases. For amorphous SiO₂ on monolayer MoS₂, the HSE06 barrier for holes from MoS₂ into amorphous SiO₂, as a mean over its interfaces, is 1.17 eV (30%) under one laboratory's measurement. "], "members": [{"member": "2 F", "note": "Bare: In HSE06's charge +2 and +1 the whole sheet has slid along the film, as only so small a cell allows. That is in its energy.", "HSE06": 11.78, "HISS": 11.86, "r²SCAN": 12.18}, {"member": "2 H", "note": "In HSE06's charge +4 the passivant has left the vacancy's neighbours, and bonds only to O132 and S13. That charge's energies and levels are those of the open vacancy with the passivant beside it. In HSE06's charge +2 the passivant has left the vacancy's neighbours, and bonds only to O106 and O98. That charge's energies and levels are those of the open vacancy with the passivant beside it. Bare: In HSE06's charge +2 and +1 the whole sheet has slid along the film, as only so small a cell allows. That is in its energy. With the passivant: In HSE06's charge +4 the whole sheet has slid along the film, as only so small a cell allows. That is in its energy. With the passivant: In HSE06 the far atoms' potential fits the model of charge +4 poorly, so its correction is less sure.", "HSE06": 6.3, "HISS": 6.29, "r²SCAN": 6.43}, {"member": "F", "note": "At mid-gap HSE06 has the charge 0 when bare, and +1 with the passivant. Bare: In HSE06's charge +2 and +1 the whole sheet has slid along the film, as only so small a cell allows. That is in its energy. With the passivant: In HSE06's charge +1, 0 and −1 the whole sheet has slid along the film, as only so small a cell allows. That is in its energy.", "HSE06": 5.44, "HISS": 5.51, "r²SCAN": 5.62}, {"member": "H", "note": "At mid-gap HSE06 has the charge 0 when bare, and +1 with the passivant. In HSE06's charge +3 the passivant has left the vacancy's neighbours, and bonds only to S13. That charge's energies and levels are those of the open vacancy with the passivant beside it. In HSE06's charge +2 the passivant has left the vacancy's neighbours, and bonds only to S13. That charge's energies and levels are those of the open vacancy with the passivant beside it. Bare: In HSE06's charge +2 and +1 the whole sheet has slid along the film, as only so small a cell allows. That is in its energy. With the passivant: In HSE06's charge +3, +2, 0 and −1 the whole sheet has slid along the film, as only so small a cell allows. That is in its energy. With the passivant: In HSE06 the far atoms' potential fits the model of charge +3 poorly, so its correction is less sure.", "HSE06": 2.68, "HISS": 2.75, "r²SCAN": 2.71}, {"member": "H and OH", "note": "Bare: In HSE06's charge +2 and +1 the whole sheet has slid along the film, as only so small a cell allows. That is in its energy.", "HSE06": 8.1, "HISS": 8.04, "r²SCAN": 8.26}, {"member": "N", "note": "At mid-gap HSE06 has the charge 0 when bare, and −1 with the passivant. Bare: In HSE06's charge +2 and +1 the whole sheet has slid along the film, as only so small a cell allows. That is in its energy. With the passivant: The starts as nitrite, in charge +5, lay too high to count or didn't keep that charge at the defect, in HSE06 too.", "HSE06": 5.5, "HISS": 5.32, "r²SCAN": 5.6}, {"member": "NH", "note": "Bare: In HSE06's charge +2 and +1 the whole sheet has slid along the film, as only so small a cell allows. That is in its energy.", "HSE06": 6.96, "HISS": 6.87, "r²SCAN": 6.97}, {"member": "S", "note": "Bare: In HSE06's charge +2 and +1 the whole sheet has slid along the film, as only so small a cell allows. That is in its energy. With the passivant: The starts as sulfite, in charge +6, lay too high to count or didn't keep that charge at the defect, in HSE06 too.", "HSE06": 5.79, "HISS": 5.41, "r²SCAN": 5.72}], "agreement": {"margin": 0.05, "all methods": {"on_each_member's_sign": {"agree": 8, "disagree": 0}, "on_each_pair's_order": {"agree": 26, "disagree": 2}}, "HISS against HSE06": {"on_each_member's_sign": {"agree": 8, "disagree": 0}, "on_each_pair's_order": {"agree": 26, "disagree": 2}, "mean_difference": -0.0625, "mean_absolute_difference_as_percent_of_the_mean_size": 1.8, "mean_absolute_difference_in_changes_between_members_as_percent_of_their_mean_size": 6.1}, "r²SCAN against HSE06": {"on_each_member's_sign": {"agree": 8, "disagree": 0}, "on_each_pair's_order": {"agree": 27, "disagree": 0, "too_close_to_tell": 1}, "mean_difference": 0.117, "mean_absolute_difference_as_percent_of_the_mean_size": 2.1, "mean_absolute_difference_in_changes_between_members_as_percent_of_their_mean_size": 5.6}}}, {"quantity": "the energy that passivation takes up, in eV, with atoms exchanged with their elements and the Fermi level at mid-gap in monolayer MoS₂", "methods_and_checks": ["Plane-wave PAW DFT, with waves that fade out about a cutoff of 510 eV and end at 561, the one k-point (¼, ¼, ¼) and 0.01 eV of Gaussian smearing. The meta-GGA r²SCAN and the screened hybrid HSE06 each relaxed all the atoms, at a fixed lattice. In this stack r²SCAN has rVV10 and HSE06 has D3(BJ), and the others have no dispersion. In the model that corrects for periodic images, the sheet has its bulk crystal's permittivities over one layer's spacing, and a further 0.6 Å of vacuum, with smoothed edges, parts it from the insulator on each side. That width was fitted to the far atoms' potentials in 58 charged states of such stacks with glasses, and in five with h-BN. The learned potential PET-MAD proposed the forms. Each defect is in its lowest held charge, and a group such as OH is whole unless a note says otherwise. A layer's band edges are calculated apart, in the same functional on a k-mesh, and lined up by the potential at its inner atoms. They are the bulk material's, and lack a thin layer's confinement, though a monolayer's are those of the lone sheet. A crystal's have r²SCAN's shift from spin–orbit coupling, which nothing else has, and a glass's lie in the tails of its bands. Against 10 measured activation energies of H₂'s reaction with dangling bonds and of the H's loss, with zero-point terms, HSE06 was 0.35 eV off on average (16% of their size). That missed our marks, but beat predicting no change between like cases. The others' mean misses were: HISS 0.36 eV (17%), r²SCAN 0.39 eV (18%). At the Si and Ge of a channel, its barriers counted from H₂ in the gas were on average 0.33 eV too low (21%), and its energies to free an H atom 0.48 eV too high (18%). Some of the measured barriers count from H₂ dissolved in the oxide, which could move that first error by 0.1 eV (6%) either way. Those are all in Si, SiGe, SiC or SiO₂, and no other material's, passivant's or step's energy was checked. r²SCAN's anharmonic X–H stretches were on average 2.6% from 12 measured ones, some of them on free surfaces. That failed our check, as it did no better between like cases than predicting no change. Against 10 measured levels of dangling bonds at Si and SiC under SiO₂, HSE06 was 0.58 eV off on average (28% of the gap). That failed our check, as it did no better between like cases than predicting no change. On Si its +1/0 levels were on average 0.31 eV too low (28%), and its 0/−1 levels 0.13 eV too high (12%). On SiC those of a C adatom over a second-layer C, which may not be the measured centre, were 2.01 eV too high (62%). Against 46 measured levels of main-group defects in bulk crystals, placed in the middle of such stacks' channels, HSE06 gave a value for 43, and was 0.13 eV off on average (7% of the gap). That missed our marks, but beat predicting no change between like cases. Against 24 measured levels of transition metals placed likewise, HSE06 was 0.18 eV off on average (13% of the gap). That passed our check. Against 9 measured levels in insulators, which are less surely assigned, HSE06 gave a value for 7, and was 0.54 eV off on average (8% of the insulator's calculated gap), mostly too low. That missed our marks, but beat predicting no change between like cases. Against 36 measured valence offsets at insulators, HSE06 was 0.73 eV off on average (36% of their size), mostly too low. That missed our marks, but beat predicting no change between like cases. HSE06's isotropic hyperfine couplings were a median of 22% from 9 measured ones. That missed our marks, but beat predicting no change between like cases. For amorphous SiO₂ on monolayer MoS₂, the HSE06 barrier for holes from MoS₂ into amorphous SiO₂, as a mean over its interfaces, is 1.17 eV (30%) under one laboratory's measurement. "], "members": [{"member": "2 F", "note": "Bare: In HSE06's charge +2 and +1 the whole sheet has slid along the film, as only so small a cell allows. That is in its energy.", "HSE06": -10.22, "HISS": -10.56, "r²SCAN": -10.46}, {"member": "2 H", "note": "In HSE06's charge +4 the passivant has left the vacancy's neighbours, and bonds only to O132 and S13. That charge's energies and levels are those of the open vacancy with the passivant beside it. In HSE06's charge +2 the passivant has left the vacancy's neighbours, and bonds only to O106 and O98. That charge's energies and levels are those of the open vacancy with the passivant beside it. Bare: In HSE06's charge +2 and +1 the whole sheet has slid along the film, as only so small a cell allows. That is in its energy. With the passivant: In HSE06's charge +4 the whole sheet has slid along the film, as only so small a cell allows. That is in its energy. With the passivant: In HSE06 the far atoms' potential fits the model of charge +4 poorly, so its correction is less sure.", "HSE06": -1.77, "HISS": -1.77, "r²SCAN": -1.76}, {"member": "F", "note": "At mid-gap HSE06 has the charge 0 when bare, and +1 with the passivant. Bare: In HSE06's charge +2 and +1 the whole sheet has slid along the film, as only so small a cell allows. That is in its energy. With the passivant: In HSE06's charge +1, 0 and −1 the whole sheet has slid along the film, as only so small a cell allows. That is in its energy.", "HSE06": -4.66, "HISS": -4.87, "r²SCAN": -4.76}, {"member": "H", "note": "At mid-gap HSE06 has the charge 0 when bare, and +1 with the passivant. In HSE06's charge +3 the passivant has left the vacancy's neighbours, and bonds only to S13. That charge's energies and levels are those of the open vacancy with the passivant beside it. In HSE06's charge +2 the passivant has left the vacancy's neighbours, and bonds only to S13. That charge's energies and levels are those of the open vacancy with the passivant beside it. Bare: In HSE06's charge +2 and +1 the whole sheet has slid along the film, as only so small a cell allows. That is in its energy. With the passivant: In HSE06's charge +3, +2, 0 and −1 the whole sheet has slid along the film, as only so small a cell allows. That is in its energy. With the passivant: In HSE06 the far atoms' potential fits the model of charge +3 poorly, so its correction is less sure.", "HSE06": -0.42, "HISS": -0.49, "r²SCAN": -0.37}, {"member": "H and OH", "note": "Bare: In HSE06's charge +2 and +1 the whole sheet has slid along the film, as only so small a cell allows. That is in its energy.", "HSE06": -5.45, "HISS": -5.55, "r²SCAN": -5.47}, {"member": "N", "note": "At mid-gap HSE06 has the charge 0 when bare, and −1 with the passivant. Bare: In HSE06's charge +2 and +1 the whole sheet has slid along the film, as only so small a cell allows. That is in its energy. With the passivant: The starts as nitrite, in charge +5, lay too high to count or didn't keep that charge at the defect, in HSE06 too.", "HSE06": -0.59, "HISS": -0.63, "r²SCAN": -0.8}, {"member": "NH", "note": "Bare: In HSE06's charge +2 and +1 the whole sheet has slid along the film, as only so small a cell allows. That is in its energy.", "HSE06": -3.49, "HISS": -3.57, "r²SCAN": -3.51}, {"member": "S", "note": "Bare: In HSE06's charge +2 and +1 the whole sheet has slid along the film, as only so small a cell allows. That is in its energy. With the passivant: The starts as sulfite, in charge +6, lay too high to count or didn't keep that charge at the defect, in HSE06 too.", "HSE06": -2.72, "HISS": -2.72, "r²SCAN": -2.65}], "agreement": {"margin": 0.05, "all methods": {"on_each_member's_sign": {"agree": 8, "disagree": 0}, "on_each_pair's_order": {"agree": 28, "disagree": 0}}, "HISS against HSE06": {"on_each_member's_sign": {"agree": 8, "disagree": 0}, "on_each_pair's_order": {"agree": 28, "disagree": 0}, "mean_difference": -0.105, "mean_absolute_difference_as_percent_of_the_mean_size": 2.9, "mean_absolute_difference_in_changes_between_members_as_percent_of_their_mean_size": 3.5}, "r²SCAN against HSE06": {"on_each_member's_sign": {"agree": 8, "disagree": 0}, "on_each_pair's_order": {"agree": 28, "disagree": 0}, "mean_difference": -0.0575, "mean_absolute_difference_as_percent_of_the_mean_size": 2.5, "mean_absolute_difference_in_changes_between_members_as_percent_of_their_mean_size": 3.7}}}, {"quantity": "the level +2/0 with the passivant, in eV over the valence edge of monolayer MoS₂", "methods_and_checks": ["Plane-wave PAW DFT, with waves that fade out about a cutoff of 510 eV and end at 561, the one k-point (¼, ¼, ¼) and 0.01 eV of Gaussian smearing. The meta-GGA r²SCAN and the screened hybrid HSE06 each relaxed all the atoms, at a fixed lattice. In this stack r²SCAN has rVV10 and HSE06 has D3(BJ), and the others have no dispersion. In the model that corrects for periodic images, the sheet has its bulk crystal's permittivities over one layer's spacing, and a further 0.6 Å of vacuum, with smoothed edges, parts it from the insulator on each side. That width was fitted to the far atoms' potentials in 58 charged states of such stacks with glasses, and in five with h-BN. The learned potential PET-MAD proposed the forms. Each defect is in its lowest held charge, and a group such as OH is whole unless a note says otherwise. A layer's band edges are calculated apart, in the same functional on a k-mesh, and lined up by the potential at its inner atoms. They are the bulk material's, and lack a thin layer's confinement, though a monolayer's are those of the lone sheet. A crystal's have r²SCAN's shift from spin–orbit coupling, which nothing else has, and a glass's lie in the tails of its bands. Against 10 measured activation energies of H₂'s reaction with dangling bonds and of the H's loss, with zero-point terms, HSE06 was 0.35 eV off on average (16% of their size). That missed our marks, but beat predicting no change between like cases. The others' mean misses were: HISS 0.36 eV (17%), r²SCAN 0.39 eV (18%). At the Si and Ge of a channel, its barriers counted from H₂ in the gas were on average 0.33 eV too low (21%), and its energies to free an H atom 0.48 eV too high (18%). Some of the measured barriers count from H₂ dissolved in the oxide, which could move that first error by 0.1 eV (6%) either way. Those are all in Si, SiGe, SiC or SiO₂, and no other material's, passivant's or step's energy was checked. r²SCAN's anharmonic X–H stretches were on average 2.6% from 12 measured ones, some of them on free surfaces. That failed our check, as it did no better between like cases than predicting no change. Against 10 measured levels of dangling bonds at Si and SiC under SiO₂, HSE06 was 0.58 eV off on average (28% of the gap). That failed our check, as it did no better between like cases than predicting no change. On Si its +1/0 levels were on average 0.31 eV too low (28%), and its 0/−1 levels 0.13 eV too high (12%). On SiC those of a C adatom over a second-layer C, which may not be the measured centre, were 2.01 eV too high (62%). Against 46 measured levels of main-group defects in bulk crystals, placed in the middle of such stacks' channels, HSE06 gave a value for 43, and was 0.13 eV off on average (7% of the gap). That missed our marks, but beat predicting no change between like cases. Against 24 measured levels of transition metals placed likewise, HSE06 was 0.18 eV off on average (13% of the gap). That passed our check. Against 9 measured levels in insulators, which are less surely assigned, HSE06 gave a value for 7, and was 0.54 eV off on average (8% of the insulator's calculated gap), mostly too low. That missed our marks, but beat predicting no change between like cases. Against 36 measured valence offsets at insulators, HSE06 was 0.73 eV off on average (36% of their size), mostly too low. That missed our marks, but beat predicting no change between like cases. HSE06's isotropic hyperfine couplings were a median of 22% from 9 measured ones. That missed our marks, but beat predicting no change between like cases. For amorphous SiO₂ on monolayer MoS₂, the HSE06 barrier for holes from MoS₂ into amorphous SiO₂, as a mean over its interfaces, is 1.17 eV (30%) under one laboratory's measurement. "], "members": [{"member": "2 H", "note": "In HSE06 these two charges are never the lowest together. In HSE06's charge +4 the passivant has left the vacancy's neighbours, and bonds only to O132 and S13. That charge's energies and levels are those of the open vacancy with the passivant beside it. In HSE06's charge +2 the passivant has left the vacancy's neighbours, and bonds only to O106 and O98. That charge's energies and levels are those of the open vacancy with the passivant beside it. Bare: In HSE06's charge +2 and +1 the whole sheet has slid along the film, as only so small a cell allows. That is in its energy. With the passivant: In HSE06's charge +4 the whole sheet has slid along the film, as only so small a cell allows. That is in its energy. With the passivant: In HSE06 the far atoms' potential fits the model of charge +4 poorly, so its correction is less sure.", "HSE06": -0.97, "HISS": -1.04, "TASK": -1.9, "r²SCAN": -1.29}, {"member": "S", "note": "Bare: In HSE06's charge +2 and +1 the whole sheet has slid along the film, as only so small a cell allows. That is in its energy. With the passivant: The starts as sulfite, in charge +6, lay too high to count or didn't keep that charge at the defect, in HSE06 too.", "HSE06": -0.59, "TASK": -1.19, "r²SCAN": -0.83}]}, {"quantity": "the level +1/0 with the passivant, in eV over the valence edge of monolayer MoS₂", "methods_and_checks": ["Plane-wave PAW DFT, with waves that fade out about a cutoff of 510 eV and end at 561, the one k-point (¼, ¼, ¼) and 0.01 eV of Gaussian smearing. The meta-GGA r²SCAN and the screened hybrid HSE06 each relaxed all the atoms, at a fixed lattice. In this stack r²SCAN has rVV10 and HSE06 has D3(BJ), and the others have no dispersion. In the model that corrects for periodic images, the sheet has its bulk crystal's permittivities over one layer's spacing, and a further 0.6 Å of vacuum, with smoothed edges, parts it from the insulator on each side. That width was fitted to the far atoms' potentials in 58 charged states of such stacks with glasses, and in five with h-BN. The learned potential PET-MAD proposed the forms. Each defect is in its lowest held charge, and a group such as OH is whole unless a note says otherwise. A layer's band edges are calculated apart, in the same functional on a k-mesh, and lined up by the potential at its inner atoms. They are the bulk material's, and lack a thin layer's confinement, though a monolayer's are those of the lone sheet. A crystal's have r²SCAN's shift from spin–orbit coupling, which nothing else has, and a glass's lie in the tails of its bands. Against 10 measured activation energies of H₂'s reaction with dangling bonds and of the H's loss, with zero-point terms, HSE06 was 0.35 eV off on average (16% of their size). That missed our marks, but beat predicting no change between like cases. The others' mean misses were: HISS 0.36 eV (17%), r²SCAN 0.39 eV (18%). At the Si and Ge of a channel, its barriers counted from H₂ in the gas were on average 0.33 eV too low (21%), and its energies to free an H atom 0.48 eV too high (18%). Some of the measured barriers count from H₂ dissolved in the oxide, which could move that first error by 0.1 eV (6%) either way. Those are all in Si, SiGe, SiC or SiO₂, and no other material's, passivant's or step's energy was checked. r²SCAN's anharmonic X–H stretches were on average 2.6% from 12 measured ones, some of them on free surfaces. That failed our check, as it did no better between like cases than predicting no change. Against 10 measured levels of dangling bonds at Si and SiC under SiO₂, HSE06 was 0.58 eV off on average (28% of the gap). That failed our check, as it did no better between like cases than predicting no change. On Si its +1/0 levels were on average 0.31 eV too low (28%), and its 0/−1 levels 0.13 eV too high (12%). On SiC those of a C adatom over a second-layer C, which may not be the measured centre, were 2.01 eV too high (62%). Against 46 measured levels of main-group defects in bulk crystals, placed in the middle of such stacks' channels, HSE06 gave a value for 43, and was 0.13 eV off on average (7% of the gap). That missed our marks, but beat predicting no change between like cases. Against 24 measured levels of transition metals placed likewise, HSE06 was 0.18 eV off on average (13% of the gap). That passed our check. Against 9 measured levels in insulators, which are less surely assigned, HSE06 gave a value for 7, and was 0.54 eV off on average (8% of the insulator's calculated gap), mostly too low. That missed our marks, but beat predicting no change between like cases. Against 36 measured valence offsets at insulators, HSE06 was 0.73 eV off on average (36% of their size), mostly too low. That missed our marks, but beat predicting no change between like cases. HSE06's isotropic hyperfine couplings were a median of 22% from 9 measured ones. That missed our marks, but beat predicting no change between like cases. For amorphous SiO₂ on monolayer MoS₂, the HSE06 barrier for holes from MoS₂ into amorphous SiO₂, as a mean over its interfaces, is 1.17 eV (30%) under one laboratory's measurement. "], "members": [{"member": "F", "note": "Bare: In HSE06's charge +2 and +1 the whole sheet has slid along the film, as only so small a cell allows. That is in its energy. With the passivant: In HSE06's charge +1, 0 and −1 the whole sheet has slid along the film, as only so small a cell allows. That is in its energy.", "HSE06": 1.69, "HISS": 1.85, "TASK": 1.16, "r²SCAN": 1.38}, {"member": "H", "note": "In HSE06's charge +3 the passivant has left the vacancy's neighbours, and bonds only to S13. That charge's energies and levels are those of the open vacancy with the passivant beside it. In HSE06's charge +2 the passivant has left the vacancy's neighbours, and bonds only to S13. That charge's energies and levels are those of the open vacancy with the passivant beside it. Bare: In HSE06's charge +2 and +1 the whole sheet has slid along the film, as only so small a cell allows. That is in its energy. With the passivant: In HSE06's charge +3, +2, 0 and −1 the whole sheet has slid along the film, as only so small a cell allows. That is in its energy. With the passivant: In HSE06 the far atoms' potential fits the model of charge +3 poorly, so its correction is less sure.", "HSE06": 1.65, "HISS": 1.87, "TASK": 1.44, "r²SCAN": 1.34}, {"member": "N", "note": "Bare: In HSE06's charge +2 and +1 the whole sheet has slid along the film, as only so small a cell allows. That is in its energy. With the passivant: The starts as nitrite, in charge +5, lay too high to count or didn't keep that charge at the defect, in HSE06 too.", "HSE06": -1.74, "HISS": -1.93, "TASK": -2.43}, {"member": "S", "note": "In HSE06 these two charges are never the lowest together. Bare: In HSE06's charge +2 and +1 the whole sheet has slid along the film, as only so small a cell allows. That is in its energy. With the passivant: The starts as sulfite, in charge +6, lay too high to count or didn't keep that charge at the defect, in HSE06 too.", "HSE06": -1.88, "HISS": -1.99, "TASK": -2.64, "r²SCAN": -2.02}], "agreement": {"margin": 0.05, "HISS against HSE06": {"on_each_member's_sign": {"agree": 4, "disagree": 0}, "on_each_pair's_order": {"agree": 5, "disagree": 0, "too_close_to_tell": 1}, "mean_difference": 0.02, "mean_absolute_difference_as_percent_of_the_mean_size": 9.8, "mean_absolute_difference_in_changes_between_members_as_percent_of_their_mean_size": 10.6}, "TASK against HSE06": {"on_each_member's_sign": {"agree": 4, "disagree": 0}, "on_each_pair's_order": {"agree": 5, "disagree": 0, "too_close_to_tell": 1}, "mean_difference": -0.548, "mean_absolute_difference_as_percent_of_the_mean_size": 31.5, "mean_absolute_difference_in_changes_between_members_as_percent_of_their_mean_size": 12.8}, "r²SCAN against HSE06": {"on_each_member's_sign": {"agree": 3, "disagree": 0}, "on_each_pair's_order": {"agree": 2, "disagree": 0, "too_close_to_tell": 1}, "mean_difference": -0.253, "mean_absolute_difference_as_percent_of_the_mean_size": 14.6, "mean_absolute_difference_in_changes_between_members_as_percent_of_their_mean_size": 4.8}}}, {"quantity": "the level 0/−1 with the passivant, in eV over the valence edge of monolayer MoS₂", "methods_and_checks": ["Plane-wave PAW DFT, with waves that fade out about a cutoff of 510 eV and end at 561, the one k-point (¼, ¼, ¼) and 0.01 eV of Gaussian smearing. The meta-GGA r²SCAN and the screened hybrid HSE06 each relaxed all the atoms, at a fixed lattice. In this stack r²SCAN has rVV10 and HSE06 has D3(BJ), and the others have no dispersion. In the model that corrects for periodic images, the sheet has its bulk crystal's permittivities over one layer's spacing, and a further 0.6 Å of vacuum, with smoothed edges, parts it from the insulator on each side. That width was fitted to the far atoms' potentials in 58 charged states of such stacks with glasses, and in five with h-BN. The learned potential PET-MAD proposed the forms. Each defect is in its lowest held charge, and a group such as OH is whole unless a note says otherwise. A layer's band edges are calculated apart, in the same functional on a k-mesh, and lined up by the potential at its inner atoms. They are the bulk material's, and lack a thin layer's confinement, though a monolayer's are those of the lone sheet. A crystal's have r²SCAN's shift from spin–orbit coupling, which nothing else has, and a glass's lie in the tails of its bands. Against 10 measured activation energies of H₂'s reaction with dangling bonds and of the H's loss, with zero-point terms, HSE06 was 0.35 eV off on average (16% of their size). That missed our marks, but beat predicting no change between like cases. The others' mean misses were: HISS 0.36 eV (17%), r²SCAN 0.39 eV (18%). At the Si and Ge of a channel, its barriers counted from H₂ in the gas were on average 0.33 eV too low (21%), and its energies to free an H atom 0.48 eV too high (18%). Some of the measured barriers count from H₂ dissolved in the oxide, which could move that first error by 0.1 eV (6%) either way. Those are all in Si, SiGe, SiC or SiO₂, and no other material's, passivant's or step's energy was checked. r²SCAN's anharmonic X–H stretches were on average 2.6% from 12 measured ones, some of them on free surfaces. That failed our check, as it did no better between like cases than predicting no change. Against 10 measured levels of dangling bonds at Si and SiC under SiO₂, HSE06 was 0.58 eV off on average (28% of the gap). That failed our check, as it did no better between like cases than predicting no change. On Si its +1/0 levels were on average 0.31 eV too low (28%), and its 0/−1 levels 0.13 eV too high (12%). On SiC those of a C adatom over a second-layer C, which may not be the measured centre, were 2.01 eV too high (62%). Against 46 measured levels of main-group defects in bulk crystals, placed in the middle of such stacks' channels, HSE06 gave a value for 43, and was 0.13 eV off on average (7% of the gap). That missed our marks, but beat predicting no change between like cases. Against 24 measured levels of transition metals placed likewise, HSE06 was 0.18 eV off on average (13% of the gap). That passed our check. Against 9 measured levels in insulators, which are less surely assigned, HSE06 gave a value for 7, and was 0.54 eV off on average (8% of the insulator's calculated gap), mostly too low. That missed our marks, but beat predicting no change between like cases. Against 36 measured valence offsets at insulators, HSE06 was 0.73 eV off on average (36% of their size), mostly too low. That missed our marks, but beat predicting no change between like cases. HSE06's isotropic hyperfine couplings were a median of 22% from 9 measured ones. That missed our marks, but beat predicting no change between like cases. For amorphous SiO₂ on monolayer MoS₂, the HSE06 barrier for holes from MoS₂ into amorphous SiO₂, as a mean over its interfaces, is 1.17 eV (30%) under one laboratory's measurement. "], "members": [{"member": "F", "note": "Bare: In HSE06's charge +2 and +1 the whole sheet has slid along the film, as only so small a cell allows. That is in its energy. With the passivant: In HSE06's charge +1, 0 and −1 the whole sheet has slid along the film, as only so small a cell allows. That is in its energy.", "HSE06": 2.6, "r²SCAN": 2.2}, {"member": "H", "note": "In HSE06's charge +3 the passivant has left the vacancy's neighbours, and bonds only to S13. That charge's energies and levels are those of the open vacancy with the passivant beside it. In HSE06's charge +2 the passivant has left the vacancy's neighbours, and bonds only to S13. That charge's energies and levels are those of the open vacancy with the passivant beside it. Bare: In HSE06's charge +2 and +1 the whole sheet has slid along the film, as only so small a cell allows. That is in its energy. With the passivant: In HSE06's charge +3, +2, 0 and −1 the whole sheet has slid along the film, as only so small a cell allows. That is in its energy. With the passivant: In HSE06 the far atoms' potential fits the model of charge +3 poorly, so its correction is less sure.", "HSE06": 2.53, "r²SCAN": 2.13}, {"member": "N", "note": "Bare: In HSE06's charge +2 and +1 the whole sheet has slid along the film, as only so small a cell allows. That is in its energy. With the passivant: The starts as nitrite, in charge +5, lay too high to count or didn't keep that charge at the defect, in HSE06 too.", "HSE06": 1.01, "HISS": 1.28, "TASK": 0.79, "r²SCAN": 0.77}], "agreement": {"margin": 0.05, "r²SCAN against HSE06": {"on_each_member's_sign": {"agree": 3, "disagree": 0}, "on_each_pair's_order": {"agree": 3, "disagree": 0}, "mean_difference": -0.347, "mean_absolute_difference_as_percent_of_the_mean_size": 16.9, "mean_absolute_difference_in_changes_between_members_as_percent_of_their_mean_size": 10.1}}}, {"quantity": "the level +2/+1 with the passivant, in eV over the valence edge of monolayer MoS₂", "methods_and_checks": ["Plane-wave PAW DFT, with waves that fade out about a cutoff of 510 eV and end at 561, the one k-point (¼, ¼, ¼) and 0.01 eV of Gaussian smearing. The meta-GGA r²SCAN and the screened hybrid HSE06 each relaxed all the atoms, at a fixed lattice. In this stack r²SCAN has rVV10 and HSE06 has D3(BJ), and the others have no dispersion. In the model that corrects for periodic images, the sheet has its bulk crystal's permittivities over one layer's spacing, and a further 0.6 Å of vacuum, with smoothed edges, parts it from the insulator on each side. That width was fitted to the far atoms' potentials in 58 charged states of such stacks with glasses, and in five with h-BN. The learned potential PET-MAD proposed the forms. Each defect is in its lowest held charge, and a group such as OH is whole unless a note says otherwise. A layer's band edges are calculated apart, in the same functional on a k-mesh, and lined up by the potential at its inner atoms. They are the bulk material's, and lack a thin layer's confinement, though a monolayer's are those of the lone sheet. A crystal's have r²SCAN's shift from spin–orbit coupling, which nothing else has, and a glass's lie in the tails of its bands. Against 10 measured activation energies of H₂'s reaction with dangling bonds and of the H's loss, with zero-point terms, HSE06 was 0.35 eV off on average (16% of their size). That missed our marks, but beat predicting no change between like cases. The others' mean misses were: HISS 0.36 eV (17%), r²SCAN 0.39 eV (18%). At the Si and Ge of a channel, its barriers counted from H₂ in the gas were on average 0.33 eV too low (21%), and its energies to free an H atom 0.48 eV too high (18%). Some of the measured barriers count from H₂ dissolved in the oxide, which could move that first error by 0.1 eV (6%) either way. Those are all in Si, SiGe, SiC or SiO₂, and no other material's, passivant's or step's energy was checked. r²SCAN's anharmonic X–H stretches were on average 2.6% from 12 measured ones, some of them on free surfaces. That failed our check, as it did no better between like cases than predicting no change. Against 10 measured levels of dangling bonds at Si and SiC under SiO₂, HSE06 was 0.58 eV off on average (28% of the gap). That failed our check, as it did no better between like cases than predicting no change. On Si its +1/0 levels were on average 0.31 eV too low (28%), and its 0/−1 levels 0.13 eV too high (12%). On SiC those of a C adatom over a second-layer C, which may not be the measured centre, were 2.01 eV too high (62%). Against 46 measured levels of main-group defects in bulk crystals, placed in the middle of such stacks' channels, HSE06 gave a value for 43, and was 0.13 eV off on average (7% of the gap). That missed our marks, but beat predicting no change between like cases. Against 24 measured levels of transition metals placed likewise, HSE06 was 0.18 eV off on average (13% of the gap). That passed our check. Against 9 measured levels in insulators, which are less surely assigned, HSE06 gave a value for 7, and was 0.54 eV off on average (8% of the insulator's calculated gap), mostly too low. That missed our marks, but beat predicting no change between like cases. Against 36 measured valence offsets at insulators, HSE06 was 0.73 eV off on average (36% of their size), mostly too low. That missed our marks, but beat predicting no change between like cases. HSE06's isotropic hyperfine couplings were a median of 22% from 9 measured ones. That missed our marks, but beat predicting no change between like cases. For amorphous SiO₂ on monolayer MoS₂, the HSE06 barrier for holes from MoS₂ into amorphous SiO₂, as a mean over its interfaces, is 1.17 eV (30%) under one laboratory's measurement. "], "members": [{"member": "H", "note": "In HSE06 these two charges are never the lowest together. In HSE06's charge +3 the passivant has left the vacancy's neighbours, and bonds only to S13. That charge's energies and levels are those of the open vacancy with the passivant beside it. In HSE06's charge +2 the passivant has left the vacancy's neighbours, and bonds only to S13. That charge's energies and levels are those of the open vacancy with the passivant beside it. Bare: In HSE06's charge +2 and +1 the whole sheet has slid along the film, as only so small a cell allows. That is in its energy. With the passivant: In HSE06's charge +3, +2, 0 and −1 the whole sheet has slid along the film, as only so small a cell allows. That is in its energy. With the passivant: In HSE06 the far atoms' potential fits the model of charge +3 poorly, so its correction is less sure.", "HSE06": -1.93, "TASK": -3.83, "r²SCAN": -2.3}, {"member": "S", "note": "In HSE06 these two charges are never the lowest together. Bare: In HSE06's charge +2 and +1 the whole sheet has slid along the film, as only so small a cell allows. That is in its energy. With the passivant: The starts as sulfite, in charge +6, lay too high to count or didn't keep that charge at the defect, in HSE06 too."}]}]}